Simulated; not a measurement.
{"formula": "K2GeTeS2", "space_group": "C2/m", "property": "electric field gradients and quadrupole couplings", "method": {"name": "r²SCAN+rVV10", "program": "dft", "known_error": "In our tests on 74 crystals, 83 quadrupole couplings of various elements lay typically 10% from the measured ones, and within 25% four times in five, though small ones can be far off."}, "notes": ["The gradients are for atoms at rest. Vzz is the tensor's principal value of largest size. A coupling is the size of eQVzz/h, for the isotope's tabulated quadrupole moment Q (Stone, IAEA, INDC(NDS)-0833, 2021). A site's number counts its element's sites in the structure's order.", "Spin–orbit coupling is left out, which can move the gradients at and beside Te. In our tests it moved some heavy elements' by next to nothing, and Bi's in Bi₂Se₃ by over half.", "The remaining notes are on the crystal's structure and ground state.", "The gap in r²SCAN+rVV10 is typically 20 to 30% too narrow, by our tests."], "caution": "Some of these results are doubtful; see the notes after them.", "structure": {"cell": {"a": 13.405, "b": 6.881, "c": 9.85, "beta": 126.06}, "sites": [["K", "4i", 0.0746, 0, 0.3688], ["K", "4i", 0.2727, 0, 0.145], ["Ge", "4i", 0.3795, 0, 0.817], ["Te", "4i", 0.3981, 0, 0.5766], ["S", "4g", 0, 0.2533, 0], ["S", "4i", 0.2018, 0, 0.7738]], "relaxed_in": "r²SCAN+rVV10", "starting_structure": "a calculated one, made by putting other elements into a structure from the Materials Project or the Crystallography Open Database and relaxing it with the learned potential PET-OMat"}, "values": {"sites": {"K1": {"Vzz_1e21_V_per_m2": 1.31, "asymmetry": 0.82, "Vzz_axis": "at 69° to its shortest bond (to S)", "isotope": "39K", "quadrupole_coupling_size_MHz": 1.91, "highest_NQR_line_MHz": 1.06}, "K2": {"Vzz_1e21_V_per_m2": -0.96, "asymmetry": 0.73, "Vzz_axis": "at 25° to its shortest bond (to S)", "isotope": "39K", "quadrupole_coupling_size_MHz": 1.4, "highest_NQR_line_MHz": 0.757}, "Ge": {"Vzz_1e21_V_per_m2": -8.97, "asymmetry": 0.67, "isotope": "73Ge", "quadrupole_coupling_size_MHz": 42.5, "highest_NQR_line_MHz": 6.82}, "Te": {"Vzz_1e21_V_per_m2": 67.9, "asymmetry": 0.05}, "S1": {"Vzz_1e21_V_per_m2": -14.6, "asymmetry": 0.42, "isotope": "33S", "quadrupole_coupling_size_MHz": 24.6, "highest_NQR_line_MHz": 12.6}, "S2": {"Vzz_1e21_V_per_m2": 16.0, "asymmetry": 0.11, "isotope": "33S", "quadrupole_coupling_size_MHz": 26.8, "highest_NQR_line_MHz": 13.4}}}, "ground_state": {"method": "r²SCAN+rVV10", "program": "dft", "energy_above_hull_meV_per_atom": 14, "magnetic_order": "none"}, "notes_on_the_results": {"notes": ["Where the asymmetry is near 1, Vzz's sign and axis say little."]}, "run_times": {"this_property": ["r²SCAN+rVV10 single point with electric field gradients (12 atoms, 108 k-points): 12 s on 16 vCPUs (Intel Xeon)."]}}